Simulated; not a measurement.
{"molecule": "WO2Cl2", "what": "The cross section and rate for the ionisation of dichlorodioxotungsten by electrons, with its polarisability, in the gas", "formula": "Cl2O2W", "about": "Each species is calculated as one molecule in vacuum, in its lowest form found. Molecules are chosen to fill series, and some have never been made.", "series": ["The ions of MO2Cl2, in the gas", "The ions of WO2X2, in the gas", "The ions of WOₙCl2, in the gas", "The ions of WO2Clₙ, in the gas"], "method": {"structure": "The lowest form found of the neutral, a singlet, from starts that the learned potential OrbMol-v2 proposed. It was relaxed in ωB97X-D3(BJ), in PySCF.", "cross_section": "The binary-encounter-Bethe (BEB) model of Kim and Rudd (Phys. Rev. A 50, 3954), a formula with no fitted constant, on the binding and kinetic energies of Hartree–Fock orbitals from PySCF 2.15.1. Those are in def2-TZVP. The level with the largest share (76%) of the orbital that ωB97X-D3(BJ)'s ion lacks is moved to ωB97M-V's vertical ionisation energy, as is any that lies above that, and the others keep Hartree–Fock's energies, which are often too deep. The rates depend strongly on those levels, so they're rougher than the peak. It's the total over all the ions that a collision gives, but leaves out excitation followed by autoionisation. Orbitals of like energies are listed together. Atoms beyond Ne have that basis uncontracted, and SBKJC core potentials, after Huo and Kim (Chem. Phys. Lett. 319, 576). Ionisation from those cores is left out.", "on_G₀W₀'s_levels": "The same sum, on ωB97X-D3(BJ)'s orbitals in that basis, with their binding energies from PySCF's G₀W₀ (density-fitted, by analytic continuation), and with no level moved. Each estimates a band of the photoelectron spectrum, without spin–orbit coupling, though beyond about 20 eV a real band often breaks up into satellites. Levels that DFT puts deeper than 40 eV only keep DFT's energies, and are marked so. A level's make-up is Löwdin's, in the free atoms' orbitals.", "dipole_and_polarisability": "ωB97M-V without its VV10 term, in PySCF, with all electrons in x2c-TZVPPall and diffuse functions. The polarisability is the electronic part alone, from the dipole in small static fields."}, "checks_against_measurements": ["On 1 measured peak cross section of a transition metal's compound, BEB on Hartree–Fock's levels is off by 0.30 Å² (2.0%), but that is too few to judge. BEB on G₀W₀'s levels is off by 9.7%.", "The rates, and the cross sections away from the peak, aren't checked.", "On 23 measured first photoelectron bands of transition metals' compounds (mostly closed shells), G₀W₀ is off by a mean of 0.25 eV (2.6%) and at most 0.7 eV, which passes the limit of 5% that was set beforehand. Their deeper levels aren't checked.", "On 16 measured polarisabilities (of hydrides, halides, three metallocenes and OsO4), ωB97M-V is off by a mean of 0.31 Å³ (3.6%), which passes the limit of 6% that was set beforehand, as do its trends. It had no case like this one, so this counts as unchecked."], "doubts": ["Some of these results are doubtful; see the notes after them."], "vertical_ionisation_energy_eV": {"ωB97M-V": 11.79, "PBE0-D3(BJ)": 11.57, "r²SCAN-D4": 11.43, "B2GP-PLYP-D3(BJ)": 12.15, "CCSD(T)": 11.9}, "Hartree–Fock_orbitals_[binding_eV,kinetic_eV,electrons]": [[13.5, 33.1, 4], [13.6, 50.8, 2, "moved to the ionisation energy"], [14.3, 37.5, 4], [14.6, 36.8, 2], [16.0, 48.6, 2], [16.2, 28.7, 2], [16.4, 42.4, 2], [16.6, 35.2, 2], [17.2, 59.5, 2], [17.6, 52.1, 2], [30.8, 16.1, 4], [35.0, 81.6, 4], [58.7, 49.7, 6], [98.9, 36.8, 2], [561.1, 794.6, 4]], "BEB_cross_section_Å²": {"12 eV": 0.0135, "15 eV": 0.495, "20 eV": 2.83, "30 eV": 6.63, "50 eV": 10.1, "70 eV": 11.2, "100 eV": 11.3, "200 eV": 9.41, "500 eV": 5.73, "1000 eV": 3.53}, "its_peak": {"eV": 86, "Å²": 11.4}, "BEB_rate_coefficient_for_Maxwellian_electrons_m³_per_s": {"kT = 2 eV": {"value": 8e-17, "with_the_methods'_highest_and_lowest_ionisation_energies": [7.5e-17, 8.7e-17]}, "kT = 3 eV": {"value": 1e-15, "with_the_methods'_highest_and_lowest_ionisation_energies": [9.9e-16, 1.1e-15]}, "kT = 5 eV": {"value": 9.5e-15, "with_the_methods'_highest_and_lowest_ionisation_energies": [9.3e-15, 9.8e-15]}, "kT = 10 eV": {"value": 6.3e-14, "with_the_methods'_highest_and_lowest_ionisation_energies": [6.2e-14, 6.4e-14]}}, "on_G₀W₀'s_levels": {"G₀W₀_levels_[binding_eV,kinetic_eV,electrons,make-up]": [[12.0, 61.5, 2, "88% O 2p"], [12.5, 34.4, 4, "75% Cl 3p, 24% O 2p"], [12.9, 43.6, 2, "53% Cl 3p, 43% O 2p"], [13.0, 34.2, 2, "75% Cl 3p, 22% O 2p"], [13.4, 37.3, 2, "59% Cl 3p, 37% O 2p"], [14.3, 44.6, 2, "40% O 2p, 40% Cl 3p"], [14.8, 30.8, 2, "61% Cl 3p, 20% W 5d"], [14.9, 43.3, 2, "43% O 2p, 38% W 5d"], [15.0, 57.4, 2, "55% O 2p, 25% W 5d"], [15.1, 36.2, 2, "45% Cl 3p, 31% W 5d"], [15.4, 48.3, 2, "50% O 2p, 33% W 5d"], [25.8, 16.4, 4, "90% Cl 3s"], [29.1, 82.8, 4, "80% O 2s"], [52.5, 49.7, 6, "96% W 5p", "DFT's"], [88.1, 37.2, 2, "97% W 5s", "DFT's"], [524.4, 793.9, 4, "100% O 1s", "DFT's"]], "BEB_cross_section_Å²": {"15 eV": 0.937, "20 eV": 4.04, "30 eV": 8.32, "50 eV": 12.1, "70 eV": 13.2, "100 eV": 13.1, "200 eV": 10.8, "500 eV": 6.48, "1000 eV": 3.97}, "its_peak": {"eV": 82, "Å²": 13.3}, "BEB_rate_coefficient_for_Maxwellian_electrons_m³_per_s": {"kT = 2 eV": 1.3e-16, "kT = 3 eV": 1.6e-15, "kT = 5 eV": 1.3e-14, "kT = 10 eV": 8.1e-14}, "agreement": "Its first level, at 12.05 eV, is 2% above ωB97M-V's vertical ionisation energy without its spin–orbit shift. Its peak is 17% above that on Hartree–Fock's levels, and its rate at kT = 3 eV is 53% above theirs."}, "in_ωB97M-V": {"dipole_moment_D": 1.94, "mean_polarisability_Å³": 10.4}, "atoms_in_ωB97X-D3(BJ)_Å": "W 0.000 0.000 0.000; O -0.207 1.271 -1.091; O -0.889 0.388 1.381; Cl 2.180 -0.165 0.543; Cl -0.820 -1.895 -0.901", "notes_on_the_results": {"doubts": ["In the reference determinant of B2GP-PLYP-D3(BJ), WO2Cl2⁺ at the neutral's structure is a mixture of spins (⟨S²⟩ is 0.92, against 0.75 for a pure doublet), which makes B2GP-PLYP-D3(BJ) less sure."]}, "run_times": ["ωB97X-D3(BJ) relaxations of a neutral species, with its vibrations, and its single points in four functionals and with spin–orbit coupling, and its ions at that structure, its Hartree–Fock orbitals and its dipole in small fields, in PySCF (5 atoms): 660 s on 8 vCPUs (Intel Xeon).", "ωB97X-D3(BJ) single points of a neutral and its cation, with the neutral's Hartree–Fock orbitals and G0W0 levels, in PySCF (5 atoms): 37 s on 4 vCPUs (AMD EPYC)."]}